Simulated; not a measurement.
{"formula": "Ba2Sr2Mg", "space_group": "I4/mmm", "property": "optical response and colour of a metal", "method": {"name": "r²SCAN", "program": "dft", "known_error": "In our tests on 21 metals, its reflectance near 633 nm missed the measured one by 4 percentage points in the median, but by 19 to 28 in copper, TiN and AuAl₂, and in an earlier test by 38 in VN."}, "notes": ["The spectrum is that of independent particles, without local fields or spin–orbit coupling. The free electrons' damping isn't calculated, but taken as 0.1 eV. The transitions between bands are smeared by 0.1 eV, and their lifetimes, which would smooth peaks and dips, are left out.", "The remaining notes are on the crystal's structure and ground state.", "r²SCAN can give a metal moments that are too large, or that the real one lacks, and can choose the wrong order."], "caution": "Some of these results are doubtful; see the notes after them.", "structure": {"cell": {"a": 4.373, "c": 27.996}, "sites": [["Ba", "4e", 0, 0, 0.4244], ["Sr", "4e", 0, 0, 0.1956], ["Mg", "2a", 0, 0, 0]], "relaxed_in": "r²SCAN", "starting_structure": "a calculated one from the Alexandria database"}, "values": {"unscreened_plasma_energy_of_free_electrons_eV": null, "reflectance_percent": null, "colour_CIELAB": null}, "ground_state": {"method": "r²SCAN", "program": "dft", "energy_above_hull_meV_per_atom": 21, "magnetic_order": "ferromagnetic", "kind_of_order_is_decided_in_this_method": false}, "notes_on_the_results": {"notes": ["The DFT code's run for the spectrum lost most of the crystal's weak moments, so these figures aren't those of its magnetic state. They aren't given as values.", "The free electrons' plasma energy is 2.16 eV (2.2 across c and 2.0 along c). The plasmon is given for light polarised across c, where the crystal conducts best. With the transitions between bands, the lowest plasmon lies at 7.35 eV, where that polarisation's ε₁ rises through zero and ε₂, with the free electrons' part, is 0.39. By axis, the lowest plasmons are: 7.35 eV across c and 7.18 eV (a zero at 0.14 eV is too damped) along c.", "The transitions between bands give a mean ε₂ of 78 at 0.5 eV, 26 at 1 eV, 4.6 at 2 eV, 4.6 at 3 eV and 1.8 at 5 eV. For light polarised across c, their ε₂ is already over 1 at 0.3 eV, the lowest energy that is looked at, so no onset is given. A clear window, in which it stays under 1 just above the plasmon, is looked for only where the plasmon lies under 5 eV.", "At 633 nm (1.96 eV) the mean ε is −6.3 + 5.0i, so that −ε₁/ε₂ is 1.3, and a flat surface reflects 66%, as a mean over polarisations. By axis it reflects 69% across c and 60% along c, a contrast of 9 points.", "It reflects 44% at 450 nm, 50% at 550 nm and 67% at 650 nm, with a dip to 41% at 484 nm. In daylight that is a lightness L* of 77, with a* = 9 (red is positive and green negative) and b* = 7 (yellow is positive and blue negative), for a chroma of 12.", "An opaque piece absorbs 38% of sunlight (AM1.5G), and a free film 10 nm thick, with its ε averaged over directions, would pass 59% of daylight.", "A sphere of it in water, far smaller than the wavelength, has a cross-section for absorption, in μm² for each μm³, of 48 from 400 to 700 nm and 8.7 from 700 to 1350 nm, as means over photon energy. Between 0.5 and 5 eV its most prominent peak is at 3.55 eV, where it is 125 and ε is −2.5 + 2.7i for the polarisation that absorbs most. The sphere's plasmon needs ε₁ near −3.5 and a small ε₂.", "From 800 to 2500 nm the transitions between bands give a mean ε₂ of 26. Within that range their ε₂ is 78 at 0.5 eV, 27 at 0.75 eV, 26 at 1 eV, 17 at 1.25 eV and 11 at 1.5 eV.", "From 7.38 eV to 7.62 eV, ε₁ is negative for one polarisation and positive for another, and that is the widest of several such stretches. But to count as hyperbolic it has to be larger in size than ε₂ in both, and no such range is 0.05 eV wide. Within that stretch it comes nearest at 7.52 eV, where ε is 0.10 + 0.47i across c and −0.09 + 0.48i along c.", "The remaining notes are on the crystal's structure and ground state.", "The magnetic order is undecided, since no order with opposed spins was tried."]}, "run_times": {"this_property": ["r²SCAN single point with independent-particle optics (5 atoms, 324 k-points, 89 empty bands, spin-polarised): 32 min on 4 vCPUs (AMD EPYC)."]}}